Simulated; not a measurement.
{"formula": "CuI", "space_group": "F-43m", "property": "the gap in a hybrid made for molecules, with unscreened exchange at long range", "method": {"name": "a long-range corrected hybrid, starting from the crystal as relaxed in r²SCAN+rVV10", "program": "dft", "settings": {"hybrid": "CAM-B3LYP"}, "run_in": "CAM-B3LYP", "as_run": ["The DFT code calculated the crystal as relaxed in r²SCAN+rVV10, with no atom moved, in CAM-B3LYP, which has 19% exact exchange at short range and 65% at long range, with parameters fitted to molecules."], "in_general": "CAM-B3LYP (Yanai et al., 2004) and LC-ωPBE (Vydrov and Scuseria, 2006) lack a crystal's screening. Spin–orbit coupling and zero-point motion are left out. Allowing for those, in our tests CAM-B3LYP's gaps were 1 to 3 eV too wide in semiconductors and main-group oxides, and LC-ωPBE's 4 to 5, reaching 5 and 7 with partly filled d shells. CAM-B3LYP was within about 1 eV in alkali halides and alkaline-earth fluorides. The DFT code gives the levels and the moments. Our own scripts find the band edges, taking levels between the k-mesh's points from a like hybrid of shorter range.", "caveats": ["Spin–orbit coupling, which is left out, may narrow this gap. In our tests on 207 iodides, pooled over methods from PBE and r²SCAN to hybrids and G₀W₀, it took 0.2 eV off the gap in the median, and up to 0.5."]}, "notes": ["The DFT code calculated the crystal as relaxed in r²SCAN+rVV10, with no atom moved, in CAM-B3LYP, which has 19% exact exchange at short range and 65% at long range, with parameters fitted to molecules."], "values": {"band_gap_by_CAM-B3LYP_in_eV": 5.46}, "structure": {"cell": {"a": 5.981}, "sites": [["Cu", "4a", 0, 0, 0], ["I", "4c", 0.25, 0.25, 0.25]], "relaxed_in": "r²SCAN+rVV10", "starting_structure": "a measured one from the Crystallography Open Database"}, "notes_on_the_results": {"notes": ["Band gap (CAM-B3LYP): 5.46 eV, direct, at Γ. Spin–orbit coupling, which is left out, may narrow this gap. In our tests on 207 iodides, pooled over methods from PBE and r²SCAN to hybrids and G₀W₀, it took 0.2 eV off the gap in the median, and up to 0.5. r²SCAN+rVV10's own gap is 1.67 eV, and direct."]}, "run_times": {"this_calculation": ["CAM-B3LYP single point (2 atoms, 6×6×6 k-mesh): 5 s on 16 vCPUs (Intel Xeon).", "The DFT code, double-range-separated hybrid single point with band energies (2 atoms, 6×6×6 k-mesh, bands at 1 k-point): 6 s on 16 vCPUs (Intel Xeon).", "Together these used 2.9 vCPU-minutes."]}}